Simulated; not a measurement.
{"formula": "Zr2GaAl5", "space_group": "Pbam", "property": "orbital make-up of the electronic states", "method": {"name": "r²SCAN, with Löwdin's projections of the states", "program": "our DFT code", "known_error": "In our tests on 61 crystals, our DFT code and VASP agreed within 0.05 eV on a centre and 1 point on a share nine times in ten, but another choice of orbitals often changes a share by 10 to 60% of itself, and typically moves a centre by 0.1 eV, or by 0.3 for an early metal's d and 0.7 for a metal's p."}, "notes": ["Our DFT code projects the states on free atoms' orbitals, made orthogonal by Löwdin's method, and our own script averages over energy, so counts and shares are approximate.", "A shell's centre is the mean energy of the middle 80% of its filled states, over all its element's atoms, and its marks are the means around their 10% and 90% points. Its count includes its share of the bonds, so a formally empty shell has one too.", "Energies are from the Fermi level, and states are counted down to −17 eV. A shell may have gaps between its marks, so its centre is a mean and needn't be a level. Weight in a distant band can pull a mark far out, and the centre too.", "Densities of states are of both spins, and are converged to about 5%, except beside narrow peaks and in dips. Those at the Fermi level are averaged over about 0.1 eV, so beside a steep edge they take in its tail.", "The rest of the states lies in shells that aren't named, such as most elements' outer s, or in no orbital, as between the atoms. Most metals' empty p shells aren't projected on, so their neighbours' counts and shares take in part of that weight."], "structure": {"cell": {"a": 5.766, "b": 11.54, "c": 4.084}, "sites": [["Zr", "4g", 0.2473, 0.1242, 0], ["Ga", "2b", 0, 0, 0.5], ["Al", "2d", 0, 0.5, 0.5], ["Al", "4g", 0.2469, 0.3737, 0], ["Al", "4h", 0.0009, 0.7494, 0.5]], "relaxed_in": "r²SCAN", "starting_structure": "a calculated one from the Alexandria database"}, "values": {"filled_shells": {"Zr 4d": {"electrons_per_atom": 3.5, "centre_eV": -2.86, "lower_mark_eV": -6.0, "upper_mark_eV": -0.7}, "Ga 4s": {"electrons_per_atom": 1.0, "centre_eV": -7.29, "lower_mark_eV": -10.1, "upper_mark_eV": -3.2}, "Ga 4p": {"electrons_per_atom": 2.2, "centre_eV": -4.07, "lower_mark_eV": -8.1, "upper_mark_eV": -1.4}, "Al 3p": {"electrons_per_atom": 2.1, "centre_eV": -4.17, "lower_mark_eV": -8.4, "upper_mark_eV": -1.4}}, "states_at_the_fermi_level_per_eV_per_atom": 0.44, "mean_states_per_eV_per_atom_in_ranges_from_the_fermi_level": {"−1.5 to 0 eV": 0.27, "−0.3 to 0 eV": 0.35, "0 to 0.3 eV": 0.52, "0 to 1.5 eV": 0.53}, "shares_at_the_fermi_level_percent": {"Zr 4d": 46, "Al 3p": 29, "Ga 4p": 6, "Ga 4s": 2, "the rest": 17}, "states_at_the_fermi_level_per_eV_per_atom_of_its_element": {"Zr 4d": 0.8, "Ga 4s": 0.084, "Ga 4p": 0.21, "Al 3p": 0.2}}, "ground_state": {"method": "r²SCAN", "program": "our DFT code", "energy_above_hull_meV_per_atom": 37, "magnetic_order": "none"}, "notes_on_the_results": {"notes": ["Within 1.5 eV of the Fermi level the density of states, per eV and atom and averaged over about 0.1 eV, is highest (0.71) at the upper end of that range. Within 1.5 eV of the Fermi level it is lowest (0.20) at −0.60 eV."]}, "run_times": {"this_property": ["Our DFT code, r²SCAN single point with density of states (16 atoms, 162 k-points, 1,152-point k-mesh for the density of states): 33 s on 16 vCPUs (AMD EPYC)."]}}